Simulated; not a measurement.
{"formula": "Cr2AlC", "space_group": "P6_3/mmc", "property": "plasma frequency and Fermi velocity", "method": {"name": "r²SCAN", "program": "The DFT code and BoltzTraP2 26.3.1", "known_error": "In our tests on 28 metals, its plasma frequencies missed the measured ones by 13% in the median and were mostly too high, most of all in the magnets Fe and FeSn, at 1.7 and 2.6 times the measured."}, "notes": ["BoltzTraP2 interpolated the bands from 222 irreducible k-points. The sums over the Fermi surface are at 300 K, without spin–orbit coupling, averaged over magnetic domains. The plasma frequency is Drude's, unscreened. All electrons are taken to have one mean free path λ, which isn't calculated. Correlations that make electrons heavier are left out.", "These are the figures of the magnetic order that is given, and can change much with that order.", "The remaining notes are on the crystal's structure and ground state.", "r²SCAN can give a metal moments that are too large, or that the real one lacks, and can choose the wrong order."], "caution": "The crystal's structure or ground state is in some doubt; see the notes after the results.", "values": {"plasma_frequency_eV": 2.75, "rms_fermi_velocity_1e5_m_per_s": 2.76, "resistivity_times_mean_free_path_1e-16_ohm_m2": 19.2, "lowest_plasma_frequency_eV": 1.43, "highest_plasma_frequency_eV": 3.21, "resistivity_times_mean_free_path_along_best_axis_1e-16_ohm_m2": 14.5, "resistivity_times_mean_free_path_along_worst_axis_1e-16_ohm_m2": 54.7}, "structure": {"cell": {"a": 2.852, "c": 12.795}, "sites": [["Cr", "4f", "1/3", "2/3", 0.5857], ["Al", "2c", "1/3", "2/3", 0.25], ["C", "2a", 0, 0, 0]], "relaxed_in": "r²SCAN", "starting_structure": "a calculated one from the Materials Project"}, "ground_state": {"method": "r²SCAN", "program": "dft", "energy_above_hull_meV_per_atom": 0, "magnetic_order": "antiferromagnetic"}, "notes_on_the_results": {"notes": ["The plasma frequency is 3.21 eV in the ab plane and 1.43 along c, with a root mean square of 2.75.", "The resistivity times λ is 14.5 × 10⁻¹⁶ Ω m² in the ab plane and 54.7 along c, with a harmonic mean of 19.2.", "The remaining notes are on the crystal's structure and ground state.", "In its magnetic order, a distortion strains the crystal by up to 0.2% and shifts atoms by up to 0.04 Å, which is averaged out in the structure that is given."]}, "run_times": {"this_property": ["r²SCAN single point with band energies, 3 runs (16 atoms, 504 k-points, spin-polarised): from 26 s (bands at 90 k-points) to 87 s (bands at 320 k-points) on 16 vCPUs (AMD EPYC), summing to 2.4 min.", "BoltzTraP2, band interpolation and Boltzmann transport, 2 runs (16 atoms): 7 s (18 bands, 90 irreducible k-points) and 7 s (20 bands, 222 irreducible k-points) on 4 vCPUs (AMD EPYC).", "Together these used 39 vCPU-minutes."]}}